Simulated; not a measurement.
{"formula": "NbWCr4", "space_group": "F-43m", "property": "relaxed structure and formation energy", "method": {"name": "r²SCAN", "program": "dft", "known_error": "On magnetic metals in our tests, it missed measured formation enthalpies by 0.08 eV per atom and volumes by 2% on average. Its competing phases and elements may have used any of our builds. Put on one zero, their energies agreed within 0.13 meV per atom in nine of ten, but about one magnetic run in fifty ended in another state."}, "notes": ["A learned potential took the relaxation's first steps, and DFT finished it. No distortion of lower symmetry was looked for, except any that an order of spins or orbitals brings, so the crystal may be unstable against one.", "The values with spin–orbit coupling rest on a further run, with no atom moved and the spins started along c. All the others leave it out.", "The hull is built from a list of measured and predicted phases of these elements, in the same method. Most of those were relaxed by a learned potential and then loosely by DFT, which in a few left the potential's cell as it was.", "In our tests the cohesive energies of 22 transition metals missed by 0.4 eV per atom on average, and a compound carries its elements' errors in proportion.", "The states at the Fermi level are averaged over about 0.1 eV.", "The formation energy is relative to bcc Nb, bcc W and antiferromagnetic bcc Cr.", "Our list of phases has no other structure of this formula, so none was compared.", "r²SCAN puts the magnetic metals Cr, Fe and Co too low in energy beside many of their compounds, so one that has been made can seem unstable, most of all where that element is among its competing phases. In our tests, the formation energies of CoSb, Co₂P, Zr₂Co, HfCo₂, FeGe, FeSi and Cr₃Si lay about 0.1 to 0.2 eV per atom above measured ones, but those of Pt's alloys with Cr or Fe (CrPt₃, FePt, FePt₃ and Fe₃Pt) lay about as far below."], "caution": "Some of these results are doubtful; see the notes after them.", "structure": {"cell": {"a": 6.839}, "sites": [["Nb", "4a", 0, 0, 0], ["W", "4c", 0.25, 0.25, 0.25], ["Cr", "16e", 0.6248, 0.6248, 0.6248]], "relaxed_in": "r²SCAN", "before_relaxation": {"source": "a calculated one from the Alexandria database", "space_group": "F-43m", "cell": {"a": 6.881}, "sites": [["Nb", "4a", 0, 0, 0], ["W", "4c", 0.25, 0.25, 0.25], ["Cr", "16e", 0.6248, 0.6248, 0.6248]]}}, "values": {"formation_energy_eV_per_atom": 0.219, "energy_above_hull_meV_per_atom": 238, "cohesive_energy_eV_per_atom": 4.51, "band_gap_eV": 0.0, "states_at_fermi_level_per_eV_per_atom": 1.19, "unenhanced_sommerfeld_coefficient_mJ_per_K2_per_mol_of_atoms": 2.79, "density_g_per_cm3": 10.06, "volume_Å3_per_atom": 13.33, "magnetic_order": "ferromagnetic", "kind_of_order_is_decided_in_this_method": false, "net_moment_μB_per_formula_unit": 0.91, "formation_energy_with_spin_orbit_eV_per_atom": 0.22, "band_gap_with_spin_orbit_eV": 0.0, "states_at_fermi_level_with_spin_orbit_per_eV_per_atom": 1.23, "dimensions_of_bonding": 3, "is_polar": false, "nearest_neighbours_Å": {"Cr–Cr": 2.41, "Nb–Cr": 2.84, "W–Cr": 2.84}, "neighbours": {"Nb": "12 Cr at 2.84 Å and 4 W at 2.96 Å", "W": "12 Cr at 2.84 Å and 4 Nb at 2.96 Å", "Cr": "6 Cr (3 at 2.41 and 3 at 2.42 Å), 3 W at 2.84 Å and 3 Nb at 2.84 Å [icosahedron]"}, "lowest_mixture_of_other_formulas": [{"formula": "Cr", "share_of_atoms": 0.667}, {"formula": "NbW", "space_group": "Fd-3m", "share_of_atoms": 0.333, "formation_energy_eV_per_atom": -0.058, "structure_is_from": "OQMD"}], "energy_above_that_mixture_meV_per_atom": 238}, "notes_on_the_results": {"notes": ["The magnetic order is undecided, since the lowest states are too close to rank with confidence. DFT often gives a metal weak moments that the real one lacks, so this one's may not be real.", "Spin–orbit coupling takes its largest spin moment from 0.18 to 0.11 μB."]}, "run_times": {"relaxation_and_ground_state": ["The learned potential PET-OMat, first guess at the structure, which DFT may not use (6 atoms): 9 s on 4 vCPUs (AMD EPYC).", "r²SCAN single point, 18 runs: from 5 s (6 atoms, 432 k-points, light settings) to 90 s (12 atoms, 216 k-points, spin-polarised, light settings) on 4 vCPUs (Intel Xeon), summing to 12 min.", "r²SCAN single point (12 atoms, 500 k-points, spin-polarised): 27 s on 16 vCPUs (Intel Xeon).", "r²SCAN relaxation (6 atoms, 8×8×8 k-mesh, spin-polarised, 4 steps): 21 s on 4 vCPUs (Intel Xeon).", "r²SCAN relaxation, 5 runs (12 atoms, spin-polarised): from 21 s (256 k-points, 4 steps) to 52 s (216 k-points, 9 steps) on 16 vCPUs, summing to 3.5 min.", "r²SCAN single point with band energies (6 atoms, 10×10×10 k-mesh, bands at 108 k-points, spin-polarised): 33 s on 4 vCPUs (Intel Xeon).", "r²SCAN single point with density of states (6 atoms, 6×6×6 k-mesh, 12×12×12 k-mesh for the density of states, spin-polarised): 18 s on 4 vCPUs (Intel Xeon).", "r²SCAN+SOC single point with density of states (6 atoms, 6×6×6 k-mesh, 12×12×12 k-mesh for the density of states): 13 s on 16 vCPUs (AMD EPYC).", "Together these used 2.0 vCPU-hours."]}}